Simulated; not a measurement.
{"formula": "MnNb3S6", "space_group": "P6_322", "property": "magnetocrystalline anisotropy and orbital moments", "method": {"name": "r²SCAN with spin–orbit coupling, in the projected form, by second variation, summed by tetrahedra, without the spins' canting", "program": "dft", "known_error": "On 20 ferromagnetic metals in our tests, given their measured structures and orders, it had the measured easy direction for 16 and the anisotropy constant within a factor of two for 10, but another order can reverse its sign. r²SCAN has no unique form for spins that can tilt. On 60 random magnets with small cells, in the DFT code but with smearing, older PAW data and coarser k-meshes, the spin–orbit part in its multicollinear form, which we trust less, differed from the projected form's by a median of 21%, and had the other sign for 6."}, "notes": ["The anisotropy is for 0 K, and includes the dipolar energy. We haven't tested the orbital moments against measurements.", "An element's sites are numbered as they come in the structure.", "The remaining notes are on the crystal's structure and ground state.", "Without a U, r²SCAN can turn an insulating sulfide or selenide with moments into a metal, as r²SCAN did GaV₄S₈ in our tests, though most such metals had no gap in HSE06 either.", "r²SCAN can give a metal moments that are too large, or that the real one lacks, and can choose the wrong order."], "structure": {"cell": {"a": 5.822, "c": 12.567}, "sites": [["Mn", "2c", "1/3", "2/3", 0.25], ["Nb", "2a", 0, 0, 0], ["Nb", "4f", "1/3", "2/3", 0.5014], ["S", "12i", 0.0015, 0.3325, 0.6239]], "relaxed_in": "r²SCAN", "starting_structure": "a calculated one from the Materials Project"}, "values": {"anisotropy_constant_MJ_per_m3": -0.28, "anisotropy_energy_meV_per_magnetic_atom": -0.32, "easy_plane_at_right_angles_to": "c", "direction_is_clear_of_the_k_point_error": true, "field_that_turns_it_out_of_the_plane_T": 2.6, "spin_magnetisation_T": 0.27, "orbital_moments_μB": {"spins along c": {"Mn": 0.007, "Nb1": 0.011, "Nb2": 0.01}, "spins along a": {"Mn": 0.011, "Nb1": -0.001, "Nb2": -0.002}}}, "ground_state": {"method": "r²SCAN", "program": "dft", "energy_above_hull_meV_per_atom": 0, "magnetic_order": "ferromagnetic"}, "notes_on_the_results": {"notes": ["Spin–orbit coupling is added to the collinear state by second variation. In r²SCAN the spin moments within atomic spheres are Mn 4.13, Nb1 −0.03, Nb2 −0.07 μB.", "The spins lie in the plane at right angles to c. Along c they cost 0.317 meV per magnetic atom more, so K = −0.275 MJ/m³, to within about 0.063 from the k-points and how they are summed.", "In meV per magnetic atom, the energy along a less that along c is made of −0.280 from spin–orbit coupling in second variation with smearing, −0.020 from removing the smearing and −0.017 from the dipolar fields between the atoms (without a sample's shape). Half the change in each element's spin–orbit energy is Mn −0.161, Nb −0.087, S −0.030. That splits what two elements cause together equally between them, and would add up to the first part if second order were exact.", "Orbital moments are means over a site's atoms, projected on orthogonalised (Löwdin) atomic orbitals, in second variation, and positive where parallel to the atom's spin.", "As a magnet it has no easy axis, and so no magnetic hardness.", "The dipolar part is summed over the spin density of the run without spin–orbit coupling. It leaves out each atom's field on itself, taking an atom to be all the points that lie nearest to it. With touching spheres as the atoms, it would be −0.021 meV per magnetic atom, in place of −0.017.", "In its projected form, r²SCAN sees the spin density only along the direction that is being tested, so a tilt of the spins away from that direction has no exchange field. Symmetry lets the spins cant when they lie along some of these directions. The projected form leaves out the energy of that canting, which can exceed the whole anisotropy, and reverse its sign.", "The finest k-mesh has 3,969 points. The directions' energies are summed on it by tetrahedra, which have no smearing but converge more slowly with the k-mesh. The density, the spin and orbital moments and the elements' shares have a Gaussian smearing of 0.1 eV. The PAW data and the cutoff, of 528 eV, are the defaults of the DFT code."]}, "run_times": {"this_property": ["r²SCAN single point (20 atoms, 147 k-points, spin-polarised): 45 s on 4 vCPUs (Intel Xeon).", "NumPy and SciPy, dipolar sum over the spin density: 16 s on 4 vCPUs (Intel Xeon).", "r²SCAN single point with force-theorem magnetic anisotropy, continued from the converged state, 2 runs (20 atoms, 147 k-points, spin-polarised): 7.2 min (1,176-point k-mesh for the non-self-consistent bands) and 15 min (3,969-point k-mesh for the non-self-consistent bands) on 4 vCPUs (Intel Xeon).", "Together these used 93 vCPU-minutes."]}}